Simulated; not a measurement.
{"material": "amorphous Ti₀.₈Nd₀.₂O₁.₉ on GaN", "family": "amorphous insulators on GaN and silicon carbide", "design": {"channel": "GaN", "host": "Ti", "guest": "Nd", "share": 0.2, "nitrogen": 0}, "what": "one periodic stack of amorphous Ti₀.₈Nd₀.₂O₁.₉ and GaN(0001), with two interfaces", "formula": "Ga120Nd8Ti32H18N120O85", "method": "Quenched from the melt with the learned potential PET-MAD, and partly relaxed in r²SCAN (our DFT code) with the channel's inner planes held. The barriers use this stack's line-up, HSE06 edges for the channel, and dielectric-dependent PBE0 edges for the vibrating glass. The channel is two mirrored halves, whose backs are capped with hydrogen and face each other across a gap.", "check_against_measurements": {"summary": "Barriers for holes were compared with 18 photoemission values from three groups, mostly of simple oxides on GaN. A change of insulator within one group's values was 0.63 eV off, against 1.03 eV for predicting no change, but among the metal oxides alone it was hardly better than predicting no change. Barriers for electrons failed the same check (1.6 eV off, no better than no change), and oxynitrides, the interface's own dipole and the other properties are unchecked.", "properties": {"barrier for holes": {"bar": "missed, with an error in a change of 0.63 eV, where 0.5 was allowed and predicting no change gives 1.03", "least_change_taken_as_resolved": "0.65 eV"}}, "failed": {"barrier for electrons": "an error in a change of 1.63 eV, against a bar of 0.50 and 1.60 for predicting no change"}}, "known_limit": "Against 12 measured cases on GaN and SiC, ten of this method's conduction edges were within about 0.8 eV, as often high as low. MgO's was about 3 eV too low, and that of an oxide of Al and Ti 1.5 eV too high. So a change in the barrier for electrons between insulators was no better than predicting none. Where our DFT code holds a lanthanide's 4f shell in the core, it uses pslibrary's PAW files with an added f projector. That projector was set by agreement with VASP, so a repeat in VASP isn't wholly independent.", "caveats": ["The learned potential treated Nd as La. DFT has Nd with its 4f shell in the core, so the edges leave out any 4f levels.", "By our own rule, a cell is partly crystallised if its cations' strongest Bragg peak is over half a perfect crystal's. Glassy ones have 0.15 to 0.4 of it, and some lie between.", "The hybrid's gaps of these glasses can miss those of real films by about 2 eV either way. Silica's is 9.9 eV against a measured 8.9 (Afanas'ev and Stesmans, 2000), and MgO's barriers on GaN are 2.3 eV for holes and 0.1 for electrons, against a measured 1.2 and 2.8 (Supardan and colleagues, 2019)."], "against_photoemission": "This very pair wasn't compared. In the check's TiO₂ on GaN, the insulator's conduction edge over the channel's valence edge is 0.53 eV above one group's measured value, and the barrier for holes is 0.34 eV above one group's measured value. This design may miss by another amount.", "quench_ps": 13.8, "partly_crystallised": false, "strongest_bragg_peak_of_the_cations": 0.203, "barriers_ev": {"electrons": 1.012, "holes": 0.603}, "r2scan_gap_at_one_k_point_ev": 2.111, "largest_force_left_ev_angstrom": 0.359, "structure_from_learned_potential": {"lattice_angstrom": [[9.567, 5.524, 0.0], [-9.567, 5.524, 0.0], [0.0, 0.0, 47.713]], "sites_fractional": [["Ga", 0.0012, 0.5042, 0.5878], ["Ga", 0.1676, 0.8373, 0.5863], ["Ga", 0.998, 0.001, 0.5868], ["Ga", 0.1671, 0.3368, 0.5892], ["Ga", 0.3319, 0.6688, 0.5867], ["Ga", 0.3333, 0.1675, 0.5882], ["Ga", 0.4962, 0.5033, 0.589], ["Ga", 0.6652, 0.8348, 0.5879], ["Ga", 0.4997, 0.0027, 0.5871], ["Ga", 0.6652, 0.3324, 0.5888], ["Ga", 0.8344, 0.669, 0.5888], ["Ga", 0.8302, 0.1678, 0.5878], ["N", 0.1671, 0.6705, 0.5735], ["N", 0.3342, 0.0029, 0.5736], ["N", 0.1666, 0.1696, 0.5755], ["N", 0.3314, 0.5017, 0.5741], ["N", 0.4995, 0.8351, 0.5742], ["N", 0.4999, 0.3372, 0.5759], ["N", 0.6665, 0.6676, 0.5755], ["N", 0.8315, 0.0021, 0.5741], ["N", 0.6659, 0.1685, 0.5739], ["N", 0.8311, 0.5006, 0.5755], ["N", 0.9989, 0.8342, 0.574], ["N", 0.999, 0.3343, 0.5756], ["Ga", 0.1669, 0.6672, 0.5331], ["Ga", 0.3337, 0.0004, 0.5332], ["Ga", 0.167, 0.1674, 0.534], ["Ga", 0.3332, 0.5, 0.5336], ["Ga", 0.5, 0.8336, 0.5335], ["Ga", 0.5002, 0.334, 0.5343], ["Ga", 0.6667, 0.6666, 0.5341], ["Ga", 0.8328, 0.0002, 0.5335], ["Ga", 0.6667, 0.167, 0.5334], ["Ga", 0.8329, 0.5, 0.5341], ["Ga", 0.9996, 0.8331, 0.5334], ["Ga", 0.0002, 0.3334, 0.5341], ["N", 0.0, 0.5, 0.5202], ["N", 0.1667, 0.8333, 0.5202], ["N", 0.0, 0.0, 0.5202], ["N", 0.1667, 0.3333, 0.5202], ["N", 0.3333, 0.6667, 0.5202], ["N", 0.3333, 0.1667, 0.5202], ["N", 0.5, 0.5, 0.5202], ["N", 0.6667, 0.8333, 0.5202], ["N", 0.5, 0.0, 0.5202], ["N", 0.6667, 0.3333, 0.5202], ["N", 0.8333, 0.6667, 0.5202], ["N", 0.8333, 0.1667, 0.5202], ["Ga", 0.0, 0.5, 0.4792], ["Ga", 0.1667, 0.8333, 0.4792], ["Ga", 0.0, 0.0, 0.4792], ["Ga", 0.1667, 0.3333, 0.4792], ["Ga", 0.3333, 0.6667, 0.4792], ["Ga", 0.3333, 0.1667, 0.4792], ["Ga", 0.5, 0.5, 0.4792], ["Ga", 0.6667, 0.8333, 0.4792], ["Ga", 0.5, 0.0, 0.4792], ["Ga", 0.6667, 0.3333, 0.4792], ["Ga", 0.8333, 0.6667, 0.4792], ["Ga", 0.8333, 0.1667, 0.4792], ["N", 0.1667, 0.6667, 0.4658], ["N", 0.3333, 1.0, 0.4658], ["N", 0.1667, 0.1667, 0.4658], ["N", 0.3333, 0.5, 0.4658], ["N", 0.5, 0.8333, 0.4658], ["N", 0.5, 0.3333, 0.4658], ["N", 0.6667, 0.6667, 0.4658], ["N", 0.8333, 1.0, 0.4658], ["N", 0.6667, 0.1667, 0.4658], ["N", 0.8333, 0.5, 0.4658], ["N", 0.0, 0.8333, 0.4658], ["N", 1.0, 0.3333, 0.4658], ["Ga", 0.1667, 0.6667, 0.4247], ["Ga", 0.3333, 1.0, 0.4247], ["Ga", 0.1667, 0.1667, 0.4247], ["Ga", 0.3333, 0.5, 0.4247], ["Ga", 0.5, 0.8333, 0.4247], ["Ga", 0.5, 0.3333, 0.4247], ["Ga", 0.6667, 0.6667, 0.4247], ["Ga", 0.8333, 1.0, 0.4247], ["Ga", 0.6667, 0.1667, 0.4247], ["Ga", 0.8333, 0.5, 0.4247], ["Ga", 0.0, 0.8333, 0.4247], ["Ga", 1.0, 0.3333, 0.4247], ["N", 0.0, 0.5, 0.4113], ["N", 0.1667, 0.8333, 0.4113], ["N", 0.0, 0.0, 0.4113], ["N", 0.1667, 0.3333, 0.4113], ["N", 0.3333, 0.6667, 0.4113], ["N", 0.3333, 0.1667, 0.4113], ["N", 0.5, 0.5, 0.4113], ["N", 0.6667, 0.8333, 0.4113], ["N", 0.5, 0.0, 0.4113], ["N", 0.6667, 0.3333, 0.4113], ["N", 0.8333, 0.6667, 0.4113], ["N", 0.8333, 0.1667, 0.4113], ["Ga", 0.0, 0.5, 0.3703], ["Ga", 0.1667, 0.8333, 0.3703], ["Ga", 0.0, 0.0, 0.3703], ["Ga", 0.1667, 0.3333, 0.3703], ["Ga", 0.3333, 0.6667, 0.3703], ["Ga", 0.3333, 0.1667, 0.3703], ["Ga", 0.5, 0.5, 0.3703], ["Ga", 0.6667, 0.8333, 0.3703], ["Ga", 0.5, 0.0, 0.3703], ["Ga", 0.6667, 0.3333, 0.3703], ["Ga", 0.8333, 0.6667, 0.3703], ["Ga", 0.8333, 0.1667, 0.3703], ["N", 0.1667, 0.6667, 0.3569], ["N", 0.3333, 1.0, 0.3569], ["N", 0.1667, 0.1667, 0.3569], ["N", 0.3333, 0.5, 0.3569], ["N", 0.5, 0.8333, 0.3569], ["N", 0.5, 0.3333, 0.3569], ["N", 0.6667, 0.6667, 0.3569], ["N", 0.8333, 1.0, 0.3569], ["N", 0.6667, 0.1667, 0.3569], ["N", 0.8333, 0.5, 0.3569], ["N", 0.0, 0.8333, 0.3569], ["N", 1.0, 0.3333, 0.3569], ["H", 0.3333, 1.0, 0.3355], ["H", 0.1667, 0.1667, 0.3355], ["H", 0.3333, 0.5, 0.3355], ["H", 0.5, 0.8333, 0.3355], ["H", 0.6667, 0.6667, 0.3355], ["H", 0.6667, 0.1667, 0.3355], ["H", 0.8333, 0.5, 0.3355], ["H", 0.0, 0.8333, 0.3355], ["H", 1.0, 0.3333, 0.3355], ["Ga", 0.0016, 0.4985, 0.9994], ["Ga", 0.1648, 0.8325, 0.9999], ["Ga", 0.9989, 0.0076, 0.9991], ["Ga", 0.1739, 0.3363, 0.0009], ["Ga", 0.332, 0.6658, 0.0006], ["Ga", 0.3319, 0.1625, 0.9998], ["Ga", 0.502, 0.5033, 0.9993], ["Ga", 0.6669, 0.8327, 0.0009], ["Ga", 0.4999, 0.9971, 0.0009], ["Ga", 0.666, 0.3328, 0.0072], ["Ga", 0.837, 0.6702, 0.0004], ["Ga", 0.8329, 0.1646, 0.9992], ["N", 0.1639, 0.6665, 0.0137], ["N", 0.3322, 0.9971, 0.0139], ["N", 0.1692, 0.1672, 0.0135], ["N", 0.3378, 0.5021, 0.0143], ["N", 0.4994, 0.8312, 0.0137], ["N", 0.4978, 0.3323, 0.0129], ["N", 0.6698, 0.6667, 0.0134], ["N", 0.8323, 0.0005, 0.0143], ["N", 0.6663, 0.1658, 0.0138], ["N", 0.8345, 0.4993, 0.0137], ["N", 0.0025, 0.8415, 0.0128], ["N", 0.0013, 0.3318, 0.0124], ["Ga", 0.1666, 0.6671, 0.0544], ["Ga", 0.3328, 0.9993, 0.0545], ["Ga", 0.1665, 0.1662, 0.0543], ["Ga", 0.334, 0.5005, 0.0547], ["Ga", 0.4998, 0.8326, 0.0545], ["Ga", 0.4977, 0.3332, 0.0549], ["Ga", 0.6671, 0.6668, 0.0543], ["Ga", 0.8337, 1.0, 0.0546], ["Ga", 0.6669, 0.1648, 0.0553], ["Ga", 0.8355, 0.5017, 0.0552], ["Ga", 0.0011, 0.8356, 0.054], ["Ga", 0.0002, 0.333, 0.0539], ["N", 0.0, 0.5, 0.0678], ["N", 0.1667, 0.8333, 0.0678], ["N", 0.0, 0.0, 0.0678], ["N", 0.1667, 0.3333, 0.0678], ["N", 0.3333, 0.6667, 0.0678], ["N", 0.3333, 0.1667, 0.0678], ["N", 0.5, 0.5, 0.0678], ["N", 0.6667, 0.8333, 0.0678], ["N", 0.5, 0.0, 0.0678], ["N", 0.6667, 0.3333, 0.0678], ["N", 0.8333, 0.6667, 0.0678], ["N", 0.8333, 0.1667, 0.0678], ["Ga", 0.0, 0.5, 0.1089], ["Ga", 0.1667, 0.8333, 0.1089], ["Ga", 0.0, 0.0, 0.1089], ["Ga", 0.1667, 0.3333, 0.1089], ["Ga", 0.3333, 0.6667, 0.1089], ["Ga", 0.3333, 0.1667, 0.1089], ["Ga", 0.5, 0.5, 0.1089], ["Ga", 0.6667, 0.8333, 0.1089], ["Ga", 0.5, 0.0, 0.1089], ["Ga", 0.6667, 0.3333, 0.1089], ["Ga", 0.8333, 0.6667, 0.1089], ["Ga", 0.8333, 0.1667, 0.1089], ["N", 0.1667, 0.6667, 0.1223], ["N", 0.3333, 1.0, 0.1223], ["N", 0.1667, 0.1667, 0.1223], ["N", 0.3333, 0.5, 0.1223], ["N", 0.5, 0.8333, 0.1223], ["N", 0.5, 0.3333, 0.1223], ["N", 0.6667, 0.6667, 0.1223], ["N", 0.8333, 1.0, 0.1223], ["N", 0.6667, 0.1667, 0.1223], ["N", 0.8333, 0.5, 0.1223], ["N", 0.0, 0.8333, 0.1223], ["N", 1.0, 0.3333, 0.1223], ["Ga", 0.1667, 0.6667, 0.1633], ["Ga", 0.3333, 1.0, 0.1633], ["Ga", 0.1667, 0.1667, 0.1633], ["Ga", 0.3333, 0.5, 0.1633], ["Ga", 0.5, 0.8333, 0.1633], ["Ga", 0.5, 0.3333, 0.1633], ["Ga", 0.6667, 0.6667, 0.1633], ["Ga", 0.8333, 1.0, 0.1633], ["Ga", 0.6667, 0.1667, 0.1633], ["Ga", 0.8333, 0.5, 0.1633], ["Ga", 0.0, 0.8333, 0.1633], ["Ga", 1.0, 0.3333, 0.1633], ["N", 0.0, 0.5, 0.1767], ["N", 0.1667, 0.8333, 0.1767], ["N", 0.0, 0.0, 0.1767], ["N", 0.1667, 0.3333, 0.1767], ["N", 0.3333, 0.6667, 0.1767], ["N", 0.3333, 0.1667, 0.1767], ["N", 0.5, 0.5, 0.1767], ["N", 0.6667, 0.8333, 0.1767], ["N", 0.5, 0.0, 0.1767], ["N", 0.6667, 0.3333, 0.1767], ["N", 0.8333, 0.6667, 0.1767], ["N", 0.8333, 0.1667, 0.1767], ["Ga", 0.0, 0.5, 0.2177], ["Ga", 0.1667, 0.8333, 0.2177], ["Ga", 0.0, 0.0, 0.2177], ["Ga", 0.1667, 0.3333, 0.2177], ["Ga", 0.3333, 0.6667, 0.2177], ["Ga", 0.3333, 0.1667, 0.2177], ["Ga", 0.5, 0.5, 0.2177], ["Ga", 0.6667, 0.8333, 0.2177], ["Ga", 0.5, 0.0, 0.2177], ["Ga", 0.6667, 0.3333, 0.2177], ["Ga", 0.8333, 0.6667, 0.2177], ["Ga", 0.8333, 0.1667, 0.2177], ["N", 0.1667, 0.6667, 0.2311], ["N", 0.3333, 1.0, 0.2311], ["N", 0.1667, 0.1667, 0.2311], ["N", 0.3333, 0.5, 0.2311], ["N", 0.5, 0.8333, 0.2311], ["N", 0.5, 0.3333, 0.2311], ["N", 0.6667, 0.6667, 0.2311], ["N", 0.8333, 1.0, 0.2311], ["N", 0.6667, 0.1667, 0.2311], ["N", 0.8333, 0.5, 0.2311], ["N", 0.0, 0.8333, 0.2311], ["N", 1.0, 0.3333, 0.2311], ["H", 0.3333, 1.0, 0.2525], ["H", 0.1667, 0.1667, 0.2525], ["H", 0.3333, 0.5, 0.2525], ["H", 0.5, 0.8333, 0.2525], ["H", 0.6667, 0.6667, 0.2525], ["H", 0.6667, 0.1667, 0.2525], ["H", 0.8333, 0.5, 0.2525], ["H", 0.0, 0.8333, 0.2525], ["H", 1.0, 0.3333, 0.2525], ["O", 0.9276, 0.0959, 0.7245], ["O", 0.8863, 0.4251, 0.7313], ["O", 0.2616, 0.7847, 0.855], ["O", 0.4984, 0.353, 0.9119], ["O", 0.7092, 0.5142, 0.7442], ["Ti", 0.447, 0.7608, 0.7929], ["O", 0.7391, 0.3399, 0.8566], ["Ti", 0.7861, 0.9927, 0.8789], ["O", 0.3316, 0.8383, 0.6656], ["O", 0.1737, 0.8292, 0.9591], ["O", 0.3864, 0.9062, 0.7235], ["O", 0.9031, 0.6162, 0.9121], ["Ti", 0.201, 0.5131, 0.937], ["Ti", 0.6176, 0.7129, 0.8449], ["O", 0.0285, 0.8237, 0.8798], ["O", 0.808, 0.1478, 0.627], ["O", 0.6735, 0.2287, 0.8061], ["Ti", 0.9377, 0.9132, 0.811], ["O", 0.7793, 0.3021, 0.6798], ["O", 0.486, 0.1146, 0.6729], ["O", 0.3516, 0.5251, 0.9139], ["O", 0.5597, 0.3823, 0.6954], ["Ti", 0.6633, 0.1772, 0.6507], ["O", 0.6659, 0.3024, 0.6271], ["O", 0.7668, 0.5033, 0.7984], ["O", 0.1728, 0.2196, 0.7039], ["O", 0.0478, 0.7147, 0.6695], ["O", 0.6785, 0.6536, 0.9112], ["O", 0.2367, 0.3446, 0.8446], ["O", 0.5277, 0.5293, 0.8568], ["Ti", 0.8231, 0.003, 0.6464], ["Ti", 0.079, 0.7555, 0.8503], ["Ti", 0.7227, 0.3846, 0.7093], ["O", 0.0878, 0.3107, 0.7647], ["Nd", 0.4762, 0.9826, 0.8581], ["O", 0.6654, 0.7033, 0.7143], ["O", 0.8208, 0.5933, 0.6957], ["Nd", 0.572, 0.5407, 0.7793], ["O", 0.7097, 0.0432, 0.8495], ["O", 0.6252, 0.219, 0.7289], ["Ti", 0.7809, 0.9918, 0.9422], ["O", 0.8668, 0.8617, 0.6696], ["Ti", 0.4657, 0.0892, 0.7128], ["O", 0.9863, 0.0585, 0.9616], ["Ti", 0.1573, 0.664, 0.6486], ["O", 0.4063, 0.446, 0.738], ["Ti", 0.8233, 0.4036, 0.8239], ["O", 0.1683, 0.8508, 0.6255], ["O", 0.1608, 0.9883, 0.6715], ["Ti", 0.1273, 0.4929, 0.7678], ["Ti", 0.8652, 0.5225, 0.7638], ["O", 0.4924, 0.7069, 0.6702], ["Ti", 0.321, 0.5059, 0.6478], ["O", 0.4705, 0.646, 0.8169], ["Ti", 0.3747, 0.3276, 0.7098], ["O", 0.1454, 0.6042, 0.9134], ["O", 0.7965, 0.139, 0.9618], ["Ti", 0.4973, 0.8497, 0.6501], ["O", 0.442, 0.3517, 0.8064], ["O", 0.2026, 0.1772, 0.9104], ["O", 0.3261, 0.129, 0.9616], ["O", 0.4795, 0.9882, 0.9628], ["Nd", 0.1469, 0.7934, 0.7144], ["O", 0.9905, 0.9857, 0.7759], ["O", 0.0451, 0.3215, 0.9242], ["O", 0.6592, 0.8475, 0.6267], ["Ti", 0.4045, 0.3506, 0.8413], ["Ti", 0.3152, 0.01, 0.6494], ["O", 0.5297, 0.7873, 0.865], ["Nd", 0.296, 0.5828, 0.8672], ["O", 0.011, 0.5054, 0.9605], ["O", 0.4804, 0.5202, 0.6275], ["O", 0.9686, 0.6975, 0.7516], ["O", 0.3719, 0.4507, 0.6811], ["O", 0.335, 0.142, 0.6262], ["Ti", 0.0283, 0.0463, 0.6964], ["O", 0.1823, 0.5394, 0.6716], ["O", 0.5259, 0.9364, 0.8098], ["Ti", 0.8597, 0.7763, 0.8985], ["O", 0.6908, 0.0038, 0.9087], ["Ti", 0.9584, 0.12, 0.7614], ["O", 0.3046, 0.6365, 0.9632], ["O", 0.0325, 0.5416, 0.625], ["O", 0.1744, 0.5655, 0.7324], ["O", 0.2108, 0.3442, 0.9627], ["Ti", 0.3397, 0.989, 0.9457], ["Nd", 0.9047, 0.4105, 0.8922], ["Ti", 0.1034, 0.2083, 0.9374], ["O", 0.3798, 0.0341, 0.908], ["O", 0.6781, 0.8437, 0.9627], ["O", 0.2602, 0.6394, 0.7882], ["O", 0.3329, 0.6755, 0.6262], ["Nd", 0.4242, 0.6638, 0.7174], ["O", 0.9683, 0.9801, 0.6251], ["Nd", 0.0091, 0.3393, 0.6997], ["O", 0.0505, 0.8445, 0.8211], ["Ti", 0.0133, 0.6566, 0.9426], ["O", 0.8836, 0.9372, 0.914], ["O", 0.3469, 0.1467, 0.7216], ["Ti", 0.9889, 0.8333, 0.648], ["Ti", 0.0329, 0.2496, 0.8464], ["O", 0.524, 0.7331, 0.7628], ["O", 0.9075, 0.2712, 0.8237], ["O", 0.7966, 0.0775, 0.7783], ["Ti", 0.8198, 0.7006, 0.7233], ["O", 0.3895, 0.1947, 0.8609], ["O", 0.9609, 0.5711, 0.8466], ["Ti", 0.5156, 0.5193, 0.9248], ["O", 0.8478, 0.6857, 0.628], ["O", 0.5252, 0.5101, 0.9617], ["Nd", 0.6449, 0.6003, 0.6648], ["O", 0.789, 0.8237, 0.8665], ["O", 0.8922, 0.6735, 0.9645], ["Ti", 0.363, 0.1901, 0.8989], ["O", 0.9861, 0.0721, 0.8301], ["O", 0.9764, 0.4763, 0.7864], ["O", 0.9507, 0.1271, 0.6719], ["O", 0.9434, 0.1621, 0.879], ["O", 0.4976, 0.0046, 0.6261], ["O", 0.1927, 0.3661, 0.6276], ["O", 0.0723, 0.4198, 0.8648], ["Ti", 0.7259, 0.1066, 0.8103], ["O", 0.9882, 0.8838, 0.7174], ["O", 0.657, 0.9949, 0.6672], ["O", 0.746, 0.7749, 0.8131]]}, "structure_after_r2scan": {"lattice_angstrom": [[9.567, 5.524, 0.0], [-9.567, 5.524, 0.0], [0.0, 0.0, 47.713]], "sites_fractional": [["Ga", 0.0017, 0.504, 0.5883], ["Ga", 0.1679, 0.8364, 0.5865], ["Ga", 0.9987, 0.0012, 0.5879], ["Ga", 0.1679, 0.337, 0.5895], ["Ga", 0.3325, 0.6682, 0.5872], ["Ga", 0.3344, 0.1673, 0.5879], ["Ga", 0.4972, 0.5028, 0.5893], ["Ga", 0.6662, 0.8345, 0.5885], ["Ga", 0.5002, 0.0016, 0.5869], ["Ga", 0.6661, 0.3315, 0.5883], ["Ga", 0.8353, 0.6688, 0.5894], ["Ga", 0.8311, 0.1667, 0.5885], ["N", 0.1679, 0.6697, 0.5737], ["N", 0.3345, 0.002, 0.5735], ["N", 0.1668, 0.1694, 0.5757], ["N", 0.3324, 0.5015, 0.5743], ["N", 0.5004, 0.834, 0.5745], ["N", 0.5009, 0.3372, 0.5757], ["N", 0.6674, 0.6676, 0.5758], ["N", 0.8323, 0.0013, 0.5746], ["N", 0.6671, 0.1671, 0.5739], ["N", 0.8325, 0.501, 0.5756], ["N", 0.9995, 0.8349, 0.5745], ["N", 0.9995, 0.3342, 0.5759], ["Ga", 0.1671, 0.6671, 0.5334], ["Ga", 0.3337, 0.0003, 0.5332], ["Ga", 0.1667, 0.1673, 0.5343], ["Ga", 0.3333, 0.5, 0.5338], ["Ga", 0.5002, 0.8334, 0.5337], ["Ga", 0.5004, 0.3343, 0.5343], ["Ga", 0.6668, 0.6667, 0.5344], ["Ga", 0.8329, 0.0002, 0.5339], ["Ga", 0.667, 0.1667, 0.5335], ["Ga", 0.8332, 0.5003, 0.5343], ["Ga", 0.9995, 0.8333, 0.5337], ["Ga", 0.0001, 0.3334, 0.5344], ["N", 0.0, 0.5, 0.5202], ["N", 0.1667, 0.8333, 0.5202], ["N", 0.0, 0.0, 0.5202], ["N", 0.1667, 0.3333, 0.5202], ["N", 0.3333, 0.6667, 0.5202], ["N", 0.3333, 0.1667, 0.5202], ["N", 0.5, 0.5, 0.5202], ["N", 0.6667, 0.8333, 0.5202], ["N", 0.5, 0.0, 0.5202], ["N", 0.6667, 0.3333, 0.5202], ["N", 0.8333, 0.6667, 0.5202], ["N", 0.8333, 0.1667, 0.5202], ["Ga", 0.0, 0.5, 0.4792], ["Ga", 0.1667, 0.8333, 0.4792], ["Ga", 0.0, 0.0, 0.4792], ["Ga", 0.1667, 0.3333, 0.4792], ["Ga", 0.3333, 0.6667, 0.4792], ["Ga", 0.3333, 0.1667, 0.4792], ["Ga", 0.5, 0.5, 0.4792], ["Ga", 0.6667, 0.8333, 0.4792], ["Ga", 0.5, 0.0, 0.4792], ["Ga", 0.6667, 0.3333, 0.4792], ["Ga", 0.8333, 0.6667, 0.4792], ["Ga", 0.8333, 0.1667, 0.4792], ["N", 0.1667, 0.6667, 0.4658], ["N", 0.3333, 1.0, 0.4658], ["N", 0.1667, 0.1667, 0.4658], ["N", 0.3333, 0.5, 0.4658], ["N", 0.5, 0.8333, 0.4658], ["N", 0.5, 0.3333, 0.4658], ["N", 0.6667, 0.6667, 0.4658], ["N", 0.8333, 1.0, 0.4658], ["N", 0.6667, 0.1667, 0.4658], ["N", 0.8333, 0.5, 0.4658], ["N", 0.0, 0.8333, 0.4658], ["N", 1.0, 0.3333, 0.4658], ["Ga", 0.1667, 0.6667, 0.4247], ["Ga", 0.3333, 1.0, 0.4247], ["Ga", 0.1667, 0.1667, 0.4247], ["Ga", 0.3333, 0.5, 0.4247], ["Ga", 0.5, 0.8333, 0.4247], ["Ga", 0.5, 0.3333, 0.4247], ["Ga", 0.6667, 0.6667, 0.4247], ["Ga", 0.8333, 1.0, 0.4247], ["Ga", 0.6667, 0.1667, 0.4247], ["Ga", 0.8333, 0.5, 0.4247], ["Ga", 0.0, 0.8333, 0.4247], ["Ga", 1.0, 0.3333, 0.4247], ["N", 0.0, 0.5, 0.4113], ["N", 0.1667, 0.8333, 0.4113], ["N", 0.0, 0.0, 0.4113], ["N", 0.1667, 0.3333, 0.4113], ["N", 0.3333, 0.6667, 0.4113], ["N", 0.3333, 0.1667, 0.4113], ["N", 0.5, 0.5, 0.4113], ["N", 0.6667, 0.8333, 0.4113], ["N", 0.5, 0.0, 0.4113], ["N", 0.6667, 0.3333, 0.4113], ["N", 0.8333, 0.6667, 0.4113], ["N", 0.8333, 0.1667, 0.4113], ["Ga", 0.0, 0.5, 0.3703], ["Ga", 0.1667, 0.8333, 0.3703], ["Ga", 0.0, 0.0, 0.3703], ["Ga", 0.1667, 0.3333, 0.3703], ["Ga", 0.3333, 0.6667, 0.3703], ["Ga", 0.3333, 0.1667, 0.3703], ["Ga", 0.5, 0.5, 0.3703], ["Ga", 0.6667, 0.8333, 0.3703], ["Ga", 0.5, 0.0, 0.3703], ["Ga", 0.6667, 0.3333, 0.3703], ["Ga", 0.8333, 0.6667, 0.3703], ["Ga", 0.8333, 0.1667, 0.3703], ["N", 0.1667, 0.6667, 0.3569], ["N", 0.3333, 1.0, 0.3569], ["N", 0.1667, 0.1667, 0.3569], ["N", 0.3333, 0.5, 0.3569], ["N", 0.5, 0.8333, 0.3569], ["N", 0.5, 0.3333, 0.3569], ["N", 0.6667, 0.6667, 0.3569], ["N", 0.8333, 1.0, 0.3569], ["N", 0.6667, 0.1667, 0.3569], ["N", 0.8333, 0.5, 0.3569], ["N", 0.0, 0.8333, 0.3569], ["N", 1.0, 0.3333, 0.3569], ["H", 0.3333, 1.0, 0.3355], ["H", 0.1667, 0.1667, 0.3355], ["H", 0.3333, 0.5, 0.3355], ["H", 0.5, 0.8333, 0.3355], ["H", 0.6667, 0.6667, 0.3355], ["H", 0.6667, 0.1667, 0.3355], ["H", 0.8333, 0.5, 0.3355], ["H", 0.0, 0.8333, 0.3355], ["H", 1.0, 0.3333, 0.3355], ["Ga", 0.0009, 0.497, 0.9992], ["Ga", 0.1639, 0.8303, 0.9993], ["Ga", 0.9981, 0.0063, 0.9983], ["Ga", 0.173, 0.335, 0.0], ["Ga", 0.331, 0.6637, 0.9992], ["Ga", 0.3317, 0.1607, 0.9991], ["Ga", 0.5016, 0.5022, 0.9979], ["Ga", 0.6661, 0.8313, 0.0003], ["Ga", 0.4991, 0.9951, 0.0007], ["Ga", 0.666, 0.3322, 0.0066], ["Ga", 0.8368, 0.6688, 0.9999], ["Ga", 0.8323, 0.163, 0.999], ["N", 0.164, 0.6652, 0.0133], ["N", 0.3316, 0.9955, 0.0137], ["N", 0.1688, 0.1662, 0.0128], ["N", 0.3375, 0.5008, 0.0135], ["N", 0.4982, 0.8289, 0.0134], ["N", 0.4974, 0.3315, 0.0124], ["N", 0.669, 0.6648, 0.0129], ["N", 0.832, 0.9987, 0.0141], ["N", 0.6657, 0.1646, 0.0135], ["N", 0.8346, 0.4984, 0.0136], ["N", 0.0024, 0.8404, 0.0125], ["N", 0.0011, 0.3305, 0.0123], ["Ga", 0.1669, 0.6671, 0.0541], ["Ga", 0.3325, 0.999, 0.0543], ["Ga", 0.1663, 0.1661, 0.0539], ["Ga", 0.334, 0.5005, 0.0541], ["Ga", 0.4995, 0.832, 0.0542], ["Ga", 0.4975, 0.3333, 0.0545], ["Ga", 0.6669, 0.6665, 0.0539], ["Ga", 0.8335, 0.9996, 0.0543], ["Ga", 0.6668, 0.1647, 0.055], ["Ga", 0.8355, 0.5016, 0.055], ["Ga", 0.0011, 0.8356, 0.0537], ["Ga", 0.0003, 0.3329, 0.0537], ["N", 0.0, 0.5, 0.0678], ["N", 0.1667, 0.8333, 0.0678], ["N", 0.0, 0.0, 0.0678], ["N", 0.1667, 0.3333, 0.0678], ["N", 0.3333, 0.6667, 0.0678], ["N", 0.3333, 0.1667, 0.0678], ["N", 0.5, 0.5, 0.0678], ["N", 0.6667, 0.8333, 0.0678], ["N", 0.5, 0.0, 0.0678], ["N", 0.6667, 0.3333, 0.0678], ["N", 0.8333, 0.6667, 0.0678], ["N", 0.8333, 0.1667, 0.0678], ["Ga", 0.0, 0.5, 0.1089], ["Ga", 0.1667, 0.8333, 0.1089], ["Ga", 0.0, 0.0, 0.1089], ["Ga", 0.1667, 0.3333, 0.1089], ["Ga", 0.3333, 0.6667, 0.1089], ["Ga", 0.3333, 0.1667, 0.1089], ["Ga", 0.5, 0.5, 0.1089], ["Ga", 0.6667, 0.8333, 0.1089], ["Ga", 0.5, 0.0, 0.1089], ["Ga", 0.6667, 0.3333, 0.1089], ["Ga", 0.8333, 0.6667, 0.1089], ["Ga", 0.8333, 0.1667, 0.1089], ["N", 0.1667, 0.6667, 0.1223], ["N", 0.3333, 1.0, 0.1223], ["N", 0.1667, 0.1667, 0.1223], ["N", 0.3333, 0.5, 0.1223], ["N", 0.5, 0.8333, 0.1223], ["N", 0.5, 0.3333, 0.1223], ["N", 0.6667, 0.6667, 0.1223], ["N", 0.8333, 1.0, 0.1223], ["N", 0.6667, 0.1667, 0.1223], ["N", 0.8333, 0.5, 0.1223], ["N", 0.0, 0.8333, 0.1223], ["N", 1.0, 0.3333, 0.1223], ["Ga", 0.1667, 0.6667, 0.1633], ["Ga", 0.3333, 1.0, 0.1633], ["Ga", 0.1667, 0.1667, 0.1633], ["Ga", 0.3333, 0.5, 0.1633], ["Ga", 0.5, 0.8333, 0.1633], ["Ga", 0.5, 0.3333, 0.1633], ["Ga", 0.6667, 0.6667, 0.1633], ["Ga", 0.8333, 1.0, 0.1633], ["Ga", 0.6667, 0.1667, 0.1633], ["Ga", 0.8333, 0.5, 0.1633], ["Ga", 0.0, 0.8333, 0.1633], ["Ga", 1.0, 0.3333, 0.1633], ["N", 0.0, 0.5, 0.1767], ["N", 0.1667, 0.8333, 0.1767], ["N", 0.0, 0.0, 0.1767], ["N", 0.1667, 0.3333, 0.1767], ["N", 0.3333, 0.6667, 0.1767], ["N", 0.3333, 0.1667, 0.1767], ["N", 0.5, 0.5, 0.1767], ["N", 0.6667, 0.8333, 0.1767], ["N", 0.5, 0.0, 0.1767], ["N", 0.6667, 0.3333, 0.1767], ["N", 0.8333, 0.6667, 0.1767], ["N", 0.8333, 0.1667, 0.1767], ["Ga", 0.0, 0.5, 0.2177], ["Ga", 0.1667, 0.8333, 0.2177], ["Ga", 0.0, 0.0, 0.2177], ["Ga", 0.1667, 0.3333, 0.2177], ["Ga", 0.3333, 0.6667, 0.2177], ["Ga", 0.3333, 0.1667, 0.2177], ["Ga", 0.5, 0.5, 0.2177], ["Ga", 0.6667, 0.8333, 0.2177], ["Ga", 0.5, 0.0, 0.2177], ["Ga", 0.6667, 0.3333, 0.2177], ["Ga", 0.8333, 0.6667, 0.2177], ["Ga", 0.8333, 0.1667, 0.2177], ["N", 0.1667, 0.6667, 0.2311], ["N", 0.3333, 1.0, 0.2311], ["N", 0.1667, 0.1667, 0.2311], ["N", 0.3333, 0.5, 0.2311], ["N", 0.5, 0.8333, 0.2311], ["N", 0.5, 0.3333, 0.2311], ["N", 0.6667, 0.6667, 0.2311], ["N", 0.8333, 1.0, 0.2311], ["N", 0.6667, 0.1667, 0.2311], ["N", 0.8333, 0.5, 0.2311], ["N", 0.0, 0.8333, 0.2311], ["N", 1.0, 0.3333, 0.2311], ["H", 0.3333, 1.0, 0.2525], ["H", 0.1667, 0.1667, 0.2525], ["H", 0.3333, 0.5, 0.2525], ["H", 0.5, 0.8333, 0.2525], ["H", 0.6667, 0.6667, 0.2525], ["H", 0.6667, 0.1667, 0.2525], ["H", 0.8333, 0.5, 0.2525], ["H", 0.0, 0.8333, 0.2525], ["H", 1.0, 0.3333, 0.2525], ["O", 0.9564, 0.1276, 0.7341], ["O", 0.8952, 0.4375, 0.7259], ["O", 0.2524, 0.7675, 0.854], ["O", 0.4916, 0.3426, 0.9116], ["O", 0.7257, 0.5272, 0.7432], ["Ti", 0.4342, 0.7428, 0.7944], ["O", 0.7235, 0.3549, 0.8572], ["Ti", 0.7767, 0.9824, 0.8777], ["O", 0.3289, 0.8382, 0.6657], ["O", 0.1723, 0.8237, 0.9588], ["O", 0.3986, 0.9057, 0.7229], ["O", 0.8969, 0.6063, 0.9119], ["Ti", 0.1959, 0.506, 0.9357], ["Ti", 0.5994, 0.6915, 0.8474], ["O", 0.0235, 0.8133, 0.8794], ["O", 0.8101, 0.1439, 0.6275], ["O", 0.6441, 0.2136, 0.8093], ["Ti", 0.9001, 0.8798, 0.8114], ["O", 0.782, 0.3023, 0.6781], ["O", 0.4921, 0.1127, 0.6721], ["O", 0.3428, 0.5146, 0.9122], ["O", 0.5597, 0.3802, 0.6925], ["Ti", 0.6674, 0.1743, 0.6495], ["O", 0.667, 0.2981, 0.6261], ["O", 0.7779, 0.5027, 0.7955], ["O", 0.1772, 0.2231, 0.7024], ["O", 0.0481, 0.7156, 0.6708], ["O", 0.6702, 0.6431, 0.9084], ["O", 0.2246, 0.3265, 0.8415], ["O", 0.4995, 0.5099, 0.8605], ["Ti", 0.8216, 0.9938, 0.6483], ["Ti", 0.0735, 0.7474, 0.8491], ["Ti", 0.7263, 0.3872, 0.706], ["O", 0.0943, 0.283, 0.7834], ["Nd", 0.4631, 0.9632, 0.8592], ["O", 0.6636, 0.702, 0.7143], ["O", 0.814, 0.595, 0.6931], ["Nd", 0.5824, 0.5328, 0.7782], ["O", 0.6963, 0.0399, 0.8511], ["O", 0.6308, 0.2307, 0.7284], ["Ti", 0.7797, 0.9862, 0.9418], ["O", 0.8551, 0.855, 0.6691], ["Ti", 0.4802, 0.0867, 0.712], ["O", 0.9855, 0.0521, 0.9606], ["Ti", 0.1554, 0.6653, 0.6493], ["O", 0.4208, 0.4299, 0.7377], ["Ti", 0.7983, 0.3897, 0.8233], ["O", 0.1684, 0.846, 0.6254], ["O", 0.1682, 0.9817, 0.6701], ["Ti", 0.1327, 0.458, 0.7718], ["Ti", 0.8862, 0.5297, 0.7596], ["O", 0.4878, 0.7037, 0.6712], ["Ti", 0.3226, 0.5071, 0.6482], ["O", 0.4444, 0.6351, 0.8223], ["Ti", 0.3793, 0.3194, 0.7079], ["O", 0.1363, 0.5947, 0.9124], ["O", 0.7984, 0.1344, 0.9618], ["Ti", 0.4953, 0.848, 0.6513], ["O", 0.4534, 0.3543, 0.8075], ["O", 0.1974, 0.1668, 0.91], ["O", 0.3276, 0.1243, 0.9611], ["O", 0.4791, 0.9814, 0.9626], ["Nd", 0.1685, 0.8466, 0.7112], ["O", 0.9268, 0.9259, 0.7751], ["O", 0.0383, 0.3122, 0.9215], ["O", 0.6612, 0.8457, 0.6275], ["Ti", 0.3945, 0.3368, 0.8411], ["Ti", 0.3214, 0.0105, 0.6484], ["O", 0.5262, 0.7812, 0.8681], ["Nd", 0.2893, 0.567, 0.8652], ["O", 0.0075, 0.4992, 0.9604], ["O", 0.4809, 0.5211, 0.6277], ["O", 0.9951, 0.7007, 0.7462], ["O", 0.3754, 0.4527, 0.6823], ["O", 0.338, 0.1428, 0.6255], ["Ti", 0.014, 0.0642, 0.7039], ["O", 0.1844, 0.5416, 0.6725], ["O", 0.5166, 0.9219, 0.811], ["Ti", 0.8549, 0.768, 0.897], ["O", 0.6967, 0.0068, 0.9093], ["Ti", 0.9473, 0.106, 0.7727], ["O", 0.3004, 0.6317, 0.9619], ["O", 0.0316, 0.5415, 0.6255], ["O", 0.1769, 0.4851, 0.735], ["O", 0.2021, 0.3414, 0.9616], ["Ti", 0.3391, 0.9823, 0.9456], ["Nd", 0.9045, 0.4192, 0.8884], ["Ti", 0.0979, 0.2032, 0.9362], ["O", 0.3773, 0.0233, 0.9076], ["O", 0.6738, 0.8371, 0.9621], ["O", 0.2492, 0.629, 0.789], ["O", 0.3331, 0.674, 0.6266], ["Nd", 0.4192, 0.6363, 0.7185], ["O", 0.9716, 0.985, 0.6264], ["Nd", 0.0125, 0.3514, 0.6981], ["O", 0.0346, 0.8373, 0.8213], ["Ti", 0.0088, 0.6485, 0.9421], ["O", 0.8766, 0.9234, 0.9137], ["O", 0.3393, 0.1205, 0.7178], ["Ti", 0.9905, 0.8347, 0.6493], ["Ti", 0.023, 0.2432, 0.842], ["O", 0.5099, 0.7019, 0.7654], ["O", 0.8824, 0.2685, 0.8247], ["O", 0.7764, 0.0845, 0.7772], ["Ti", 0.8222, 0.7024, 0.7215], ["O", 0.3803, 0.179, 0.8607], ["O", 0.9597, 0.564, 0.846], ["Ti", 0.5081, 0.51, 0.923], ["O", 0.8499, 0.6886, 0.6283], ["O", 0.519, 0.506, 0.9601], ["Nd", 0.6449, 0.6106, 0.6647], ["O", 0.7872, 0.8196, 0.8641], ["O", 0.89, 0.6693, 0.964], ["Ti", 0.3578, 0.1788, 0.8985], ["O", 0.9359, 0.0592, 0.8192], ["O", 0.9712, 0.4489, 0.7802], ["O", 0.9298, 0.1217, 0.6773], ["O", 0.9473, 0.1327, 0.873], ["O", 0.4973, 0.9992, 0.6257], ["O", 0.1933, 0.3686, 0.6279], ["O", 0.0642, 0.4018, 0.8628], ["Ti", 0.7059, 0.0961, 0.8109], ["O", 0.9844, 0.8929, 0.7174], ["O", 0.6543, 0.9918, 0.6675], ["O", 0.712, 0.7316, 0.8137]]}, "definitions": "The barrier for holes is the channel's valence edge less the insulator's, and that for electrons is the insulator's conduction edge less the channel's. By our own rule, the glass's valence edge passes over one filled level for every 20 anions, which in oxides usually puts it 0.2 to 0.7 eV under the highest, and with nitrogen can put it further. Its conduction edge passes over up to as many empty levels that are spread over fewer than ten atoms.", "run_times": ["r²SCAN and HSE06 on the channel's crystal in our DFT code (4 atoms): 11 s on 16 vCPUs (Intel Xeon).", "melt, quench and vibrations of the glass with PET-MAD, 6 runs (116 atoms): 944 to 1,471 s each on 4 vCPUs (Intel Xeon).", "r²SCAN relaxation of the glass in our DFT code, 6 runs (116 atoms): 334 to 1,720 s each on 16 vCPUs (AMD EPYC, Intel Xeon).", "levels of the glass in our DFT code, once with HSE06 and twice with dielectric-dependent PBE0, 6 runs (116 atoms): 330 to 519 s each on 16 vCPUs (AMD EPYC).", "melt and quench of the insulator on the channel with PET-MAD, 10 runs (293 atoms): 988 to 1,853 s each on 16 vCPUs (AMD EPYC, Intel Xeon).", "r²SCAN relaxation of the stack in our DFT code, 10 runs (383 atoms): 652 to 1,441 s each on 16 vCPUs (AMD EPYC, Intel Xeon)."]}